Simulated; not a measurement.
{"subject": "A step of wet etching: the Ge–Si bond of GeH(SiH₃)₂–SiH₃, attacked in water by H₂O₂ with HF, as an oxidant, with 3 further water molecules", "context": "The cluster is a free molecule that stands for one site of SiGe, with no lattice to hold it. The etchant is met in mixtures of HF and H₂O₂. Clusters and etchants are crossed systematically, so this needn't be a workable etch, and one step's rate isn't a film's etch rate.", "cluster_smiles": "[SiH3][GeH:1]([SiH3])[SiH3:2]", "etchant_smiles": "[OH:3][OH:4].F", "numbered_atoms": "1 is the centre, 2 leaves it, and 3 or an atom like it attacks, and parts from 4. Protons on N, O, S and halogens are free to move, so the names are of the starting forms.", "total_charge": 0, "method": {"search": "A learned potential (OrbMol-v2), with a correction for the solvent that we fitted to DFT, searched at random for the complexes, intermediates and saddles, with protons passing directly or by way of the other molecules. It kept only paths on which the named etchant breaks the named bond, though a water may bind the centre too, and which leave the cluster's other bonds whole. So an attack by another of the molecules, on another bond or on a capping group may be faster. Most of that search ran on a quicker network that we taught to copy the potential, which then refined the lowest. All structures are closed shells, so no path by way of radicals, or of the solid's own electrons and holes, was searched.", "structures_and_vibrations": "B3LYP-D4 in PySCF, in a C-PCM continuum of water with SMD's radii (but at least 2 Å for metals), then converged the lowest candidates, followed each saddle downhill to both its ends by relaxations in short steps, and gave the vibrations, by differences of its forces. Its basis is def2-SVP on H to F, and def2-TZVP on heavier atoms without the main groups' f functions, with diffuse functions on N, chalcogens and halogens. Every structure, vibration and energy here is from DFT or beyond. ", "energies": "Final energies are single points by PySCF, in the def2-TZVPD basis with density fitting, in SMD's continuum of water at 25 °C, with SMD18's radii for Br and I and at least 2 Å for each metal. Elements past Kr have def2's scalar-relativistic core potentials, and there is no other relativity, no spin–orbit coupling and no counterpoise correction. The second continuum is C-PCM, with 1.2 times the van der Waals radii (1.32 Å for H, and at least 2.4 Å for metals) and no surface tensions. The values in a vacuum are on the same structures. There most ions with two or more negative charges don't bind their last electrons, which only the basis holds in. CCSD(T) is a composite estimate of its basis limit in a vacuum, with ωB97M-V's solvation energy added: Hartree–Fock in quadruple zeta, MP2's correlation extrapolated from triple and quadruple zeta (both by PySCF), and Psi4's DLPNO-CCSD(T) less its local MP2 in triple zeta, with its normal cut-offs, but for a tight one on pairs and looser ones on triples. The bases are jun-cc-pV(n+d)Z for H, B to F and Al to Cl, cc-pwCVnZ for the d block, and aug-cc-pwCVnZ less its highest diffuse shell for the heavier p block, with core potentials from Cu on. The d block's outer cores and the heavier p block's d shells are correlated, and other cores are frozen. On 14 small reactions of ours, the local approximation was 0.014 eV (0.6% of their mean size) from canonical CCSD(T) on average, and at most 0.04 eV (3%), and bound every complex a little too weakly.", "charges_and_bond_orders": "Charges, Wiberg's bond orders (both in intrinsic atomic orbitals) and frontier levels are ωB97M-V's in SMD. Atoms are numbered by their lines in that point's own structure, and angles are in degrees.", "free_energies": "A free energy adds to each method's energy the zero-point and thermal terms of a rigid rotor and harmonic oscillator, with Grimme's free-rotor entropy for soft modes, at 1 mol/L. Each state is the lowest arrangement that was found for it, with no symmetry number or entropy of conformers, so values are for one bond. Changes of conformer and of hydrogen bonds, the moves of protons away from an intermediate's centre or within the reactants' and products' complexes, and a metal's uptake of water are all taken to be fast.", "barriers_and_rates": "The barrier is the largest rise in free energy along the path, from the separate reactants, their complex, or any intermediate that is reached before that rise's top. B3LYP-D4, with estimated thermal terms, judges which minima off the path are so reached. But where such a minimum seemed deep enough to raise the barrier, and its way in lay within about 30 kJ/mol of that top, ωB97M-V at 25 °C settles it for all methods. Every method's barrier is along the path that is lowest by ωB97M-V, which needn't be its own lowest. Rates are Eyring's, with no tunnelling or recrossing. The continuum is that of pure water at 25 °C at every temperature, which is a rough stand-in for a hot or concentrated bath, and its own entropy is counted in the energy. Bringing molecules together costs a gas's entropy here, so a barrier from the separate reactants probably grows too fast with temperature, by roughly 15 kJ/mol in 100 K, and these rates give no reliable activation energy."}, "known_errors": "These calculations missed their check against measurements, in every method. On 31 measured rates of molecules in water, ωB97M-V's barriers are 13 kJ/mol (17%) off on average, which is over a hundredfold in rate. It orders 49 of 53 clearly different pairs of molecules' rates rightly, but its differences are about as far off as the measured ones are large. Against 19 etch rates of Si, Ge and their compounds, each taken as one site's barrier, it's 27 kJ/mol (30%) off, and orders only 16 of 21 clear pairs rightly, so it doesn't predict selectivities. Its 22 activation energies are 30 kJ/mol (51%) too low on average. No molecule tested an oxidation, fluoride's attack on Si, or any bond of Si or Ge but Si–O, and nothing tested HfO₂, ZrO₂, a low-k film or any III–V compound but AlN. For bonds of Ge, ωB97M-V rightly makes SiGe slower than Si in TMAH, but with a barrier 40 kJ/mol (46%) too high. That of Ge in H₂O₂ is 57 (83%) too high, which wrongly makes it slower than Si there, though it really etches far faster. In our oxidations by peroxides, ωB97M-V is on average 14 kJ/mol (about 12% of the barrier) above CCSD(T) at 100 highest saddles whose O–O is over 1.7 Å, by up to 49, but on average level with it at 292 shorter ones. So a barrier with a long O–O is probably too high, and its choice between two mechanisms with unlike O–O lengths is unreliable. The products' complex is the lowest oxidised form that was found, which may lie further steps beyond the last saddle. In our own tests, three new searches in place of the one, with an earlier and less thorough way of following them up, moved 102 barriers by 4 kJ/mol (6%) on average, 13 of them by over 10, and by at most 26. Converging and vibrating the structures again in a triple-zeta basis on every atom moved 21 smaller cases' barriers by 1.2 kJ/mol (1.4%) on average, and by at most 4. The forces leave out the grid's response. Adding it, on a finer grid, moved 34 structures' free energies by 0.3 kJ/mol on average (0.4% of a typical barrier), and by at most 3.", "separate_reactants": {"about": "The zero of every level is the cluster alone at 1 mol/L, and the etchant together with its waters at 1 mol/L, each in the continuum. That leaves out the coming together of HF and H₂O₂ from a dilute bath, whose free energy is +10 kJ/mol by ωB97M-V at 1 mol/L, from three waters round each.", "cluster": {"centre": "Ge2", "centre's_charge": -0.13, "centre's_neighbours": [{"atoms": "Ge2–Si4", "group": "SiH₃, which leaves", "length_ang": 2.391, "bond_order": 0.99, "charge": 0.45}, {"atoms": "Ge2–Si1", "group": "SiH₃", "length_ang": 2.391, "bond_order": 0.99, "charge": 0.45, "angle_from_the_leaving_atom": 110}, {"atoms": "Ge2–Si3", "group": "SiH₃", "length_ang": 2.391, "bond_order": 0.99, "charge": 0.45, "angle_from_the_leaving_atom": 110}, {"atoms": "Ge2–H8", "group": "H", "length_ang": 1.547, "bond_order": 0.97, "charge": -0.05, "angle_from_the_leaving_atom": 108}], "highest_filled_eV": -9.609, "lowest_empty_eV": 1.008}, "etchant_with_its_waters": {"molecules": "H₂O₂ + HF + 3 H₂O", "highest_filled_eV": -10.851}}, "mechanism": "oxidation in several steps", "lowest_path_found": [{"point": "the reactants' complex", "molecules": "GeSi₃H₁₀ + H₂O₂ + HF + 3 H₂O", "free_energy_at_25_C_kJ_per_mol": {"ωB97M-V": 25.5, "PBE0-D3(BJ)": 24.5, "r²SCAN-D4": 26.0, "LC-ωPBE-D3(BJ)": 22.1, "ωB97M-V in C-PCM": 35.0}, "energy_without_thermal_terms_by_ωB97M-V_kJ_per_mol": -22.2, "centre": "Ge2", "centre's_charge": -0.13, "centre's_neighbours": [{"atoms": "Ge2–Si4", "group": "SiH₃, which leaves", "length_ang": 2.39, "bond_order": 0.99, "charge": 0.44}, {"atoms": "Ge2–Si1", "group": "SiH₃", "length_ang": 2.39, "bond_order": 0.99, "charge": 0.45, "angle_from_the_leaving_atom": 110}, {"atoms": "Ge2–Si3", "group": "SiH₃", "length_ang": 2.391, "bond_order": 0.99, "charge": 0.45, "angle_from_the_leaving_atom": 110}, {"atoms": "Ge2–H14", "group": "H", "length_ang": 1.541, "bond_order": 0.96, "charge": -0.06, "angle_from_the_leaving_atom": 109}]}, {"point": "held point 1", "what": "No clearly lower saddle was found for this part, in which Si4–O6 forms, while H24 moves from O6 to O8. So B3LYP-D4 held that bond at a series of lengths, and relaxed each structure from its neighbour, starting from an arrangement that the learned potential had searched for. All of that scan lies under a minimum with the bond whole, in another arrangement, so this is that minimum, with the bond held. Any barrier between the two arrangements isn't counted.", "scan's_lengths_ang": [2.14, 2.24, 2.4, 2.55], "scan's_B3LYP-D4_energies_above_a_minimum_with_the_bond_whole_kJ_per_mol": [-14.9, -19.3, -31.7, -41.3], "free_energy_at_25_C_kJ_per_mol": {"ωB97M-V": 112.8, "PBE0-D3(BJ)": 109.4, "r²SCAN-D4": 100.3, "LC-ωPBE-D3(BJ)": 116.7, "ωB97M-V in C-PCM": 120.5}, "energy_without_thermal_terms_by_ωB97M-V_kJ_per_mol": 54.6, "centre": "Ge2", "centre's_charge": -0.13, "centre's_neighbours": [{"atoms": "Ge2–Si4", "group": "SiH₃(O), which leaves", "length_ang": 2.4, "bond_order": 0.95, "charge": 0.54}, {"atoms": "Ge2–Si1", "group": "SiH₃", "length_ang": 2.397, "bond_order": 0.99, "charge": 0.42, "angle_from_the_leaving_atom": 109}, {"atoms": "Ge2–Si3", "group": "SiH₃", "length_ang": 2.391, "bond_order": 0.99, "charge": 0.43, "angle_from_the_leaving_atom": 121}, {"atoms": "Ge2–H14", "group": "H", "length_ang": 1.555, "bond_order": 0.96, "charge": -0.07, "angle_from_the_leaving_atom": 108}], "other_changing_bonds": [{"atoms": "Si4–O6", "length_ang": 2.125, "bond_order": 0.23}], "other_imaginary_modes_counted_as_real_per_cm": ["5i"]}, {"point": "intermediate 1", "what": "an intermediate with the bond whole", "molecules": "GeSi₃H₁₁O₂⁻ + HF + H₃O⁺ + 2 H₂O", "free_energy_at_25_C_kJ_per_mol": {"ωB97M-V": 112.6, "PBE0-D3(BJ)": 109.2, "r²SCAN-D4": 100.1, "LC-ωPBE-D3(BJ)": 116.5, "ωB97M-V in C-PCM": 120.3}, "energy_without_thermal_terms_by_ωB97M-V_kJ_per_mol": 54.6, "centre": "Ge2", "centre's_charge": -0.13, "centre's_neighbours": [{"atoms": "Ge2–Si4", "group": "SiH₃(O), which leaves", "length_ang": 2.4, "bond_order": 0.95, "charge": 0.54}, {"atoms": "Ge2–Si1", "group": "SiH₃", "length_ang": 2.397, "bond_order": 0.99, "charge": 0.42, "angle_from_the_leaving_atom": 109}, {"atoms": "Ge2–Si3", "group": "SiH₃", "length_ang": 2.391, "bond_order": 0.99, "charge": 0.43, "angle_from_the_leaving_atom": 121}, {"atoms": "Ge2–H14", "group": "H", "length_ang": 1.555, "bond_order": 0.96, "charge": -0.07, "angle_from_the_leaving_atom": 108}], "imaginary_modes_counted_as_real_per_cm": ["7i"]}, {"point": "saddle 1", "what": "Between the two ends of its descents, Ge2–O6 forms, Ge2–Si4 breaks, O5–O6 breaks, H23 moves from F7 to O5 and H29 moves from O10 to F7.", "unstable_mode_per_cm": "517i", "that_mode_mostly_changes": ["O5–O6", "O5–H23", "Ge2–O6", "F7–H23"], "free_energy_at_25_C_kJ_per_mol": {"ωB97M-V": 126.3, "PBE0-D3(BJ)": 113.3, "r²SCAN-D4": 85.3, "LC-ωPBE-D3(BJ)": 143.7, "ωB97M-V in C-PCM": 135.8}, "energy_without_thermal_terms_by_ωB97M-V_kJ_per_mol": 77.5, "centre": "Ge2", "centre's_charge": -0.15, "centre's_neighbours": [{"atoms": "Ge2–Si4", "group": "SiH₃(O), which leaves", "length_ang": 2.511, "bond_order": 0.72, "charge": 0.67}, {"atoms": "Ge2–Si1", "group": "SiH₃", "length_ang": 2.394, "bond_order": 0.99, "charge": 0.42, "angle_from_the_leaving_atom": 107}, {"atoms": "Ge2–Si3", "group": "SiH₃", "length_ang": 2.389, "bond_order": 0.99, "charge": 0.43, "angle_from_the_leaving_atom": 125}, {"atoms": "Ge2–O6", "group": "O(O)(Si)", "length_ang": 2.655, "bond_order": 0.14, "charge": -0.55, "hydrogen_bonds_accepted": 1, "angle_from_the_leaving_atom": 41}, {"atoms": "Ge2–H14", "group": "H", "length_ang": 1.558, "bond_order": 0.95, "charge": -0.07, "angle_from_the_leaving_atom": 101}], "other_changing_bonds": [{"atoms": "Si4–O6", "length_ang": 1.831, "bond_order": 0.43}, {"atoms": "O5–O6", "length_ang": 1.61, "bond_order": 0.81}, {"atoms": "O5–H23", "length_ang": 1.308, "bond_order": 0.33}, {"atoms": "F7–H23", "length_ang": 1.066, "bond_order": 0.49}]}, {"point": "the products' complex", "molecules": "GeSi₃H₁₀O + HF + 4 H₂O", "free_energy_at_25_C_kJ_per_mol": {"ωB97M-V": -393.3, "PBE0-D3(BJ)": -376.4, "r²SCAN-D4": -384.8, "LC-ωPBE-D3(BJ)": -389.9, "ωB97M-V in C-PCM": -390.6}, "energy_without_thermal_terms_by_ωB97M-V_kJ_per_mol": -445.4, "centre": "Ge2", "centre's_charge": 0.46, "centre's_neighbours": [{"atoms": "Ge2–Si4", "group": "SiH₃(O), which leaves", "length_ang": 3.187, "bond_order": 0, "charge": 1.01}, {"atoms": "Ge2–Si1", "group": "SiH₃", "length_ang": 2.4, "bond_order": 0.97, "charge": 0.43}, {"atoms": "Ge2–Si3", "group": "SiH₃", "length_ang": 2.398, "bond_order": 0.97, "charge": 0.45}, {"atoms": "Ge2–O6", "group": "O(Si)", "length_ang": 1.856, "bond_order": 0.67, "charge": -0.95, "hydrogen_bonds_accepted": 1}, {"atoms": "Ge2–H14", "group": "H", "length_ang": 1.546, "bond_order": 0.94, "charge": -0.07}]}], "barrier": {"at_25_C_kJ_per_mol": {"ωB97M-V": 126.3, "PBE0-D3(BJ)": 113.3, "r²SCAN-D4": 100.3, "LC-ωPBE-D3(BJ)": 143.7, "ωB97M-V in C-PCM": 135.8}, "range_over_the_methods_kJ_per_mol": 43.4, "that_range_as_percent_of_ωB97M-V's_barrier": 34, "by_ωB97M-V_it_runs": "from the separate reactants to saddle 1", "its_parts_by_ωB97M-V_kJ_per_mol": {"energy_in_a_vacuum": 114.4, "the_continuum": -37.0, "zero_point_energy": -3.1, "thermal_enthalpy": 0.4, "minus_T_times_entropy": 51.7}, "the_same_rise_by_the_structures'_B3LYP-D4_kJ_per_mol": 121.9}, "rates": [{"celsius": 25, "barrier_by_ωB97M-V_kJ_per_mol": 126.3, "log10_of_the_rate_per_second_with_1_mol_per_L_of_etchant_with_its_parts_together": {"ωB97M-V": -9.3, "PBE0-D3(BJ)": -7.0, "r²SCAN-D4": -4.8, "LC-ωPBE-D3(BJ)": -12.4, "ωB97M-V in C-PCM": -11.0}}, {"celsius": 80, "barrier_by_ωB97M-V_kJ_per_mol": 136.5, "log10_of_the_rate_per_second_with_1_mol_per_L_of_etchant_with_its_parts_together": {"ωB97M-V": -7.3, "PBE0-D3(BJ)": -5.4, "r²SCAN-D4": -3.6, "LC-ωPBE-D3(BJ)": -9.9, "ωB97M-V in C-PCM": -8.7}}], "another_path": {"mechanism": "oxidation in one step", "points": ["the reactants' complex", {"point": "saddle 2", "what": "Between the two ends of its descents, Ge2–O6 forms, Si4–O6 forms, Ge2–Si4 breaks, O5–O6 breaks, H22 moves from O9 to F7, H23 moves from F7 to O5, H26 moves from O10 to O9 and H28 moves from O6 to O10.", "unstable_mode_per_cm": "545i", "that_mode_mostly_changes": ["O5–O6", "O5–H23", "Ge2–O6"], "free_energy_at_25_C_kJ_per_mol": {"ωB97M-V": 130.9, "PBE0-D3(BJ)": 116.2, "r²SCAN-D4": 84.5, "LC-ωPBE-D3(BJ)": 151.6, "ωB97M-V in C-PCM": 142.9}, "energy_without_thermal_terms_by_ωB97M-V_kJ_per_mol": 76.1, "centre": "Ge2", "centre's_charge": -0.15, "centre's_neighbours": [{"atoms": "Ge2–Si4", "group": "SiH₃(O), which leaves", "length_ang": 2.529, "bond_order": 0.7, "charge": 0.68}, {"atoms": "Ge2–Si1", "group": "SiH₃", "length_ang": 2.391, "bond_order": 0.99, "charge": 0.43, "angle_from_the_leaving_atom": 125}, {"atoms": "Ge2–Si3", "group": "SiH₃", "length_ang": 2.394, "bond_order": 1.0, "charge": 0.42, "angle_from_the_leaving_atom": 107}, {"atoms": "Ge2–O6", "group": "O(O)(Si)", "length_ang": 2.651, "bond_order": 0.15, "charge": -0.54, "hydrogen_bonds_accepted": 1, "angle_from_the_leaving_atom": 41}, {"atoms": "Ge2–H14", "group": "H", "length_ang": 1.557, "bond_order": 0.95, "charge": -0.07, "angle_from_the_leaving_atom": 100}], "other_changing_bonds": [{"atoms": "Si4–O6", "length_ang": 1.827, "bond_order": 0.44}, {"atoms": "O5–O6", "length_ang": 1.634, "bond_order": 0.79}, {"atoms": "O5–H23", "length_ang": 1.337, "bond_order": 0.31}, {"atoms": "F7–H23", "length_ang": 1.051, "bond_order": 0.51}, {"atoms": "O9–H26", "length_ang": 1.494, "bond_order": 0.21}, {"atoms": "O10–H26", "length_ang": 1.042, "bond_order": 0.62}, {"atoms": "O10–H28", "length_ang": 1.025, "bond_order": 0.67}]}, "the products' complex"], "barrier_at_25_C_kJ_per_mol": {"ωB97M-V": 130.9, "PBE0-D3(BJ)": 116.2, "r²SCAN-D4": 84.5, "LC-ωPBE-D3(BJ)": 151.6, "ωB97M-V in C-PCM": 142.9}}, "net_reaction": {"about": "That bond's reaction with the neutral reagent, between separate molecules in the continuum with no explicit water, each at 1 mol/L but for water, which is pure. The path's own products may differ from these, as by taking up water. Against eight measured equilibria, ωB97M-V's net reactions are 28 kJ/mol (109%) too favourable for the four in which HF replaces a borate's OH, and 6 (47%) off on average for the rest.", "smiles": "OO + [SiH3][GeH]([SiH3])[SiH3] >> O + [SiH3][O][GeH]([SiH3])[SiH3]", "free_energy_at_25_C_kJ_per_mol": {"ωB97M-V": -410.6, "PBE0-D3(BJ)": -389.5, "r²SCAN-D4": -400.3, "LC-ωPBE-D3(BJ)": -403.6, "CCSD(T)": -415.7, "ωB97M-V in C-PCM": -409.4}, "energy_without_thermal_terms_by_ωB97M-V_kJ_per_mol": -423.3}, "starts_in_the_search": 8008, "series": ["Ge–SiH₃, with H or SiH₃ on the centre, in which what changes is the number of SiH₃ groups on the centre", "GeH–SiH₃, with SiH₃ or GeH₃ on the centre, in which what changes is the number of GeH₃ groups on the centre", "MH with three M′H₃ groups, one of which leaves, in which what changes is the elements M and M′", "GeH(SiH₃)₂–SiH₃ with each etchant"], "structures_ang": {"the separate cluster": ["Si 1.517 1.681 0.146", "Ge -0.335 0.299 -0.470", "Si 0.434 -1.801 -1.315", "Si -1.781 -0.033 1.405", "H 1.044 3.000 0.644", "H 2.298 1.022 1.225", "H 2.415 1.908 -1.017", "H -1.134 1.016 -1.584", "H 1.203 -2.516 -0.263", "H -0.711 -2.656 -1.726", "H 1.320 -1.600 -2.492", "H -2.950 -0.870 1.029", "H -2.279 1.270 1.921", "H -1.041 -0.719 2.496"], "the reactants' complex": ["Si 2.388 -1.353 -1.144", "Ge 0.249 -1.391 -0.080", "Si 0.227 -2.998 1.691", "Si -1.464 -1.887 -1.671", "O -1.730 0.860 2.688", "O -1.466 2.059 1.940", "F 1.980 2.157 -0.577", "O -2.132 1.725 -0.723", "O 1.174 2.245 2.027", "O 0.138 1.895 -2.094", "H 3.436 -0.851 -0.218", "H 2.754 -2.733 -1.560", "H 2.364 -0.494 -2.356", "H -0.031 -0.002 0.526", "H 0.481 -4.358 1.147", "H -1.092 -3.005 2.377", "H 1.278 -2.690 2.696", "H -2.810 -1.808 -1.045", "H -1.411 -0.935 -2.811", "H -1.273 -3.263 -2.201", "H -1.593 0.154 2.027", "H -0.465 2.153 1.995", "H -1.925 1.847 0.234", "H -2.750 2.439 -0.942", "H -0.727 1.818 -1.592", "H 1.488 3.085 2.397", "H 1.500 2.234 1.099", "H 1.188 2.025 -1.226", "H 0.225 1.075 -2.605"], "held point 1": ["Si -0.945 -3.066 -3.105", "Ge 0.266 -1.358 -1.940", "Si 1.180 -2.379 0.019", "Si -1.126 0.590 -1.766", "O -0.860 -0.194 1.127", "O -0.485 0.888 0.238", "F 0.057 0.110 3.374", "O -1.027 3.070 1.635", "O 2.040 1.554 0.696", "O 1.118 2.514 2.831", "H -2.145 -3.475 -2.323", "H -1.416 -2.592 -4.436", "H -0.119 -4.286 -3.326", "H 1.469 -1.015 -2.863", "H 2.182 -3.407 -0.385", "H 0.128 -3.080 0.801", "H 1.875 -1.417 0.912", "H -0.514 1.952 -1.784", "H -1.590 0.551 -3.227", "H -2.455 0.380 -1.125", "H -1.835 -0.156 1.145", "H 1.138 1.190 0.445", "H -0.325 -0.005 2.450", "H -0.922 2.282 1.018", "H -0.996 3.858 1.071", "H 1.636 2.149 1.993", "H 2.610 0.779 0.826", "H 0.830 1.691 3.297", "H 0.231 2.874 2.401"], "intermediate 1": ["Si -0.945 -3.066 -3.105", "Ge 0.266 -1.358 -1.940", "Si 1.180 -2.379 0.019", "Si -1.126 0.590 -1.766", "O -0.860 -0.194 1.127", "O -0.485 0.888 0.238", "F 0.057 0.110 3.374", "O -1.027 3.070 1.635", "O 2.040 1.554 0.696", "O 1.118 2.514 2.831", "H -2.145 -3.475 -2.323", "H -1.416 -2.592 -4.436", "H -0.119 -4.286 -3.326", "H 1.469 -1.015 -2.863", "H 2.182 -3.407 -0.385", "H 0.128 -3.080 0.801", "H 1.875 -1.417 0.912", "H -0.514 1.952 -1.784", "H -1.590 0.551 -3.227", "H -2.455 0.380 -1.125", "H -1.835 -0.156 1.145", "H 1.138 1.190 0.445", "H -0.325 -0.005 2.450", "H -0.922 2.282 1.018", "H -0.996 3.858 1.071", "H 1.636 2.149 1.993", "H 2.610 0.779 0.826", "H 0.830 1.691 3.297", "H 0.231 2.874 2.401"], "saddle 1": ["Si -0.568 -2.926 2.009", "Ge 0.928 -2.172 0.298", "Si 2.119 -0.242 1.049", "Si -0.297 -2.331 -1.887", "O -0.506 0.421 -2.765", "O -0.017 -0.549 -1.578", "F 0.406 2.535 -2.187", "O 0.526 3.705 1.993", "O -1.639 0.596 0.313", "O -0.916 2.985 -0.013", "H -1.407 -4.052 1.514", "H 0.153 -3.401 3.222", "H -1.482 -1.829 2.426", "H 1.988 -3.303 0.135", "H 3.012 0.270 -0.026", "H 1.180 0.850 1.418", "H 2.970 -0.522 2.241", "H -1.773 -2.160 -2.080", "H 0.449 -2.357 -3.181", "H -0.327 -3.847 -1.636", "H -1.470 0.456 -2.614", "H 1.027 4.521 1.832", "H -0.001 1.585 -2.449", "H 1.198 3.028 2.180", "H -2.553 0.430 0.033", "H -1.067 0.107 -0.335", "H -1.259 2.011 0.164", "H -0.318 3.274 0.766", "H -0.354 2.918 -0.840"], "the products' complex": ["Si -0.673 -1.094 2.812", "Ge 0.024 1.087 2.093", "Si 2.383 1.516 2.077", "Si -1.988 1.619 -0.322", "O -1.424 -0.983 -3.274", "O -0.511 1.261 0.323", "F 0.778 0.590 -3.578", "O 1.724 -1.852 -0.503", "O 1.537 0.681 -1.328", "O -0.948 -2.187 -0.859", "H -0.583 -1.151 4.294", "H 0.216 -2.128 2.227", "H -2.074 -1.339 2.390", "H -0.761 2.203 2.821", "H 2.669 2.724 1.263", "H 3.111 0.350 1.523", "H 2.813 1.744 3.480", "H -2.948 0.508 -0.099", "H -2.537 2.850 0.301", "H -1.799 1.832 -1.775", "H -2.199 -0.401 -3.246", "H -1.250 -3.104 -0.938", "H -0.663 -0.383 -3.438", "H 1.904 -1.874 0.450", "H 1.703 -0.259 -1.030", "H 1.127 0.638 -2.576", "H 0.769 0.967 -0.769", "H 0.755 -2.048 -0.587", "H -1.155 -1.769 -1.733"], "saddle 2": ["Si 2.941 0.192 0.395", "Ge 1.513 -1.703 0.690", "Si 0.704 -1.763 2.943", "Si -0.431 -2.317 -0.808", "O -0.938 0.144 -2.295", "O -0.061 -0.553 -1.106", "F 0.220 2.204 -2.635", "O -3.172 0.857 -0.705", "O 0.103 3.288 -0.173", "O -0.942 1.133 0.647", "H 2.226 1.450 0.738", "H 4.161 0.119 1.247", "H 3.388 0.293 -1.021", "H 2.411 -2.963 0.513", "H 1.798 -1.979 3.930", "H 0.034 -0.479 3.282", "H -0.289 -2.857 3.118", "H -1.878 -2.076 -0.516", "H -0.193 -2.741 -2.219", "H -0.335 -3.696 -0.143", "H -1.793 0.333 -1.839", "H 0.246 3.015 -1.110", "H -0.294 1.300 -2.483", "H -3.720 1.617 -0.960", "H -3.794 0.169 -0.417", "H -0.515 2.045 0.378", "H 0.992 3.395 0.203", "H -0.495 0.434 0.046", "H -1.886 1.140 0.301"]}, "run_times": ["search by a learned potential (OrbMol-v2) plus a model of solvation (29 atoms): 629 s on 32 vCPUs (AMD EPYC).", "convergence of saddles, with the descents to their ends, by B3LYP-D4 in C-PCM water, in PySCF, 3 runs (29 atoms): 1,016 to 2,191 s each on 8 vCPUs (AMD EPYC, Intel Xeon).", "relaxation of the lowest candidates by B3LYP-D4 in C-PCM water, in PySCF, 3 runs (29 atoms): 553 to 934 s each on 8 vCPUs (AMD EPYC).", "vibrations by B3LYP-D4 in C-PCM water, in PySCF, 5 runs (29 atoms): 565 to 873 s each on 32 vCPUs (AMD EPYC).", "def2-TZVPD single points in PySCF, in four functionals in SMD water, and in ωB97M-V also in C-PCM and a vacuum, 11 runs (3 to 29 atoms): 18 to 1,817 s each on 4 vCPUs (AMD EPYC, Intel Xeon).", "search by a learned potential (OrbMol-v2) plus a model of solvation, 5 runs (14 to 29 atoms): 23 to 1,067 s each on 16 vCPUs (AMD EPYC).", "relaxed scan of a bond by B3LYP-D4 in C-PCM water, in PySCF (29 atoms): 761 s on 8 vCPUs (Intel Xeon).", "relaxation of the lowest candidates by B3LYP-D4 in C-PCM water, in PySCF, 6 runs (3 to 15 atoms): 17 to 232 s each on 4 vCPUs (AMD EPYC, Intel Xeon).", "vibrations by B3LYP-D4 in C-PCM water, in PySCF, 2 runs (14 to 15 atoms): 105 to 154 s each on 16 vCPUs (AMD EPYC).", "vibrations by B3LYP-D4 in C-PCM water, in PySCF, 4 runs (3 to 15 atoms): 7 to 336 s each on 4 vCPUs (AMD EPYC).", "search by a learned potential (OrbMol-v2) plus a model of solvation, 2 runs (3 to 4 atoms): 10 to 60 s each on 4 vCPUs (AMD EPYC)."]}